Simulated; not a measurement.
{"formula": "CrTa2O6", "space_group": "P2_1/c", "property": "band gap", "method": {"name": "HSE06, without phonons or spin–orbit coupling, but for the values that name the coupling", "program": "dft", "known_error": "In our tests on 44 magnetic insulators of 3d metals, HSE06 missed the measured gap, mostly an edge of absorption, by 0.7 eV on average, and was usually too wide."}, "notes": ["HSE06's band edges were sought on its k-mesh, at points where the ground state's bands lie at or near their edges, and where its own levels pointed to a narrower gap. So a place that symmetry doesn't fix is usually taken from those bands, and is only rough.", "HSE06 can hold up moments and open a false gap in a compound that is really a metal, as many with one d electron or a mixed valence are.", "That is with the moments along c, and is only an estimate, since a magnet's band edges may be other states in the two methods.", "Coordinates of k are in the reciprocal axes of the conventional cell.", "The remaining notes are on the crystal's structure and ground state.", "r²SCAN+U can choose the wrong magnetic order, or give one to a crystal that really has none."], "caution": "The crystal's structure or ground state is in some doubt; see the notes after the results.", "structure": {"cell": {"a": 4.748, "b": 4.756, "c": 10.319, "beta": 116.14}, "sites": [["Cr", "2a", 0, 0, 0], ["Ta", "4e", 0.3322, 0.0163, 0.3326], ["O", "4e", 0.0266, 0.1867, 0.8264], ["O", "4e", 0.3103, 0.6893, 0.9989], ["O", "4e", 0.3913, 0.226, 0.1839]], "relaxed_in": "r²SCAN+U (U = 1 eV on Cr)", "starting_structure": "a calculated one from the Materials Project"}, "values": {"band_gap_eV": 1.39, "gap_type": "indirect", "valence_top_at": "zone-boundary point k = (0.5, 0, −0.5)", "conduction_bottom_at": "near k = (0, 0.13, 0)", "least_direct_gap_eV": 1.59, "least_direct_gap_at": "near k = (0.35, 0, −0.23)", "band_gap_with_spin_orbit_eV": 1.37, "sizes_of_the_largest_moments_within_atomic_spheres_μB": {"Cr": 3.12}}, "ground_state": {"method": "r²SCAN+U", "program": "dft", "energy_above_hull_meV_per_atom": 22, "band_gap_eV": 0.4, "band_gap_with_spin_orbit_eV": 0.38, "magnetic_order": "antiferromagnetic"}, "notes_on_the_results": {"notes": ["The gap with spin–orbit coupling is HSE06's, less the 0.02 eV that the coupling takes from the gap in r²SCAN+U on this structure.", "The remaining notes are on the crystal's structure and ground state.", "The lowest calculated mixture of competing phases rests on the fitted energy of Cr, with which that metal's compounds are usually off by 0.1 eV for each of its atoms, and seldom by over 0.3. Alloys and other metal-rich compounds of Cr are left out in r²SCAN+U, and one of them might lower the mixture."]}, "run_times": {"this_property": ["HSE06 single point with band energies (18 atoms, 36 k-points, bands at 6 k-points, spin-polarised): 55 s on 16 vCPUs (AMD EPYC)."]}}